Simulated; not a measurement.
{"formula": "Ag3HfF7", "space_group": "Cm", "property": "point defect", "of": {"defect": "Nb on Hf's site"}, "method": {"name": "r²SCAN supercell at one k-point, searched from several starting structures in PBEsol, relaxed in VASP, given its energies by single points in our DFT code, corrected for its size, and set against HSE06's band edges", "program": "VASP 6.6.1 for the supercells' structures, with our DFT code for their energies, our DFT code for the band edges and the permittivity, and pydefect 0.10.1 for the correction", "known_error": "Twenty donors' levels were 0.15 eV from measured ones on average, but the seven deeper than 0.1 eV were 0.4 off and the worst 1.4; formation energies were 0.5 eV off for Schottky and Frenkel pairs, nearly all in halides, and a like calculation of neutral oxygen vacancies was 0.8 eV off. All those tests but the oxygen vacancies' had VASP's energies for the supercells, and not our DFT code's. The cells weren't relaxed again in our DFT code, which would usually change the energies only slightly."}, "notes": ["Charges from +1 to −1 were calculated, in a supercell of 55 atoms whose images lie 9.6 Å apart. There, at one mean-value k-point, away from Γ, VASP relaxed eleven defect structures with PBEsol, and then, with r²SCAN, the best at each charge that the defect held. A relaxation stops, often at its first step in the second functional, once it is predicted to gain under 4 meV more in the first or 8 meV in the second, and that gain is counted. One that runs out of steps may have up to 50 meV left. The size correction (after Kumagai and Oba) uses a static permittivity of 7 to 35 by axis.", "The remaining notes are on the crystal's structure and ground state.", "r²SCAN puts Cu's and Ag's filled d levels too high, so such a compound's gap is typically 1 to 2 eV too narrow, and can close."], "caution": "Some of these results are doubtful; see the notes after them.", "values": {"host_band_gap_eV": 3.49, "stable_charges": [1, 0], "further_charges_may_be_stable": true, "transition_levels": [{"charges": "+1/0", "above_valence_band_eV": null, "below_conduction_band_eV": null}], "formation_energy_with_fermi_level_at_valence_band_top_eV": {"+1": -1.63, "0": null}, "formation_energy_with_fermi_level_in_mid_gap_eV": 0.12, "growth_for_these_energies": {"favours_the_defect": "most", "chemical_potentials_from_elements_at_0_K_eV": {"Nb": -10.51, "Hf": -12.64}, "in_equilibrium_with": ["the phases into which the crystal would decompose, in its place", "solid AgF from our own calculations", "solid Ag₂HfF₆ (structure by analogy)", "solid Ag₅F₄ from our own calculations", "solid AgNbF₆ from the Materials Project"]}}, "structure": {"cell": {"a": 7.723, "b": 7.587, "c": 6.26, "beta": 119.99}, "sites": [["Ag", "2a", 0, 0, 0], ["Ag", "4b", 0.0086, 0.2142, 0.6043], ["Hf", "2a", 0.5547, 0, 0.1056], ["F", "2a", 0.3402, 0, 0.2049], ["F", "2a", 0.6288, 0, 0.8291], ["F", "2a", 0.8664, 0, 0.2779], ["F", "4b", 0.1432, 0.2883, 0.3343], ["F", "4b", 0.364, 0.1878, 0.8619]], "relaxed_in": "r²SCAN", "starting_structure": "a calculated one from the Alexandria database"}, "ground_state": {"method": "r²SCAN", "program": "our DFT code", "energy_above_hull_meV_per_atom": 14, "magnetic_order": "none"}, "notes_on_the_results": {"notes": ["Aligned by the mean electrostatic potential, HSE06's valence-band top lies 1.05 eV below r²SCAN's, and its conduction-band bottom 0.47 eV above r²SCAN's, whose gap is 1.97 eV with the supercell's settings. These values leave out spin–orbit coupling, which narrows the ground state's gap by 0.09 eV. Unless it is said below, a deep level stays put while those edges move, so its depth changes by that edge's shift.", "The formation energies and levels are from single points in our DFT code with r²SCAN, at the same k-point, on the structures that VASP relaxed: the perfect cell's and the defect's at charges of +1 and −1. The elements' energies are our DFT code's too, as the chemical potentials are. The structures, the spins, the orbitals that decide which states count, the trapped electron's binding and the band masses are VASP's. So are r²SCAN's own gap and band edges above.", "The level (+1/0) isn't settled: at a charge of 0, the search for a trapped electron found only one that has at most a quarter of its orbital on any one atom, and whose depth this method can't give. Such a carrier can still be a small polaron that one atom shares with its neighbours. By r²SCAN or r²SCAN+rVV10, with the self-interaction taken out, most that we examined had over two thirds of their orbital on seven atoms. It isn't known whether the defect can turn negative.", "At a charge of +1, it has 7 F at 1.97 to 2.03 Å, where Hf had 7 F at 2.03 to 2.09 Å.", "These energies put the crystal 14 meV per atom above its competing phases of other formulas, which is within the functional's error, so it is taken as level with them, which narrows the chemical potentials' range or fixes them.", "Where Nb has a partly filled d or f shell, its levels are less sure, since r²SCAN misplaces such a shell. At a charge of −1 the extra electrons spread widely from each of the search's usual starting structures that settled in PBEsol, whose conduction band lies too low. So four distorted starting structures were relaxed again at a k-point where that band lies 0.49 eV higher. None gave a settled structure with those electrons localised in the gap. A DX centre isn't ruled out.", "These further numbers aren't settled. At a charge of 0 the search for a trapped electron found one that is bound by 0.85 eV, but only 24% of it lies on its leading atom. The distortion that traps the electron costs 1.18 eV, so that its light would peak at 1.46 eV.", "These numbers aren't settled, and are only for information. With the Fermi level at the valence-band top, the formation energy came out at 1.82 eV or less at a charge of 0. A bound isn't a run's energy, but that of the next charge with a weakly bound carrier added.", "With the Fermi level at the valence-band top, the formation energy is 5.54 eV at a charge of −1. By these runs that charge is never stable, and in a larger cell the defect may not keep it.", "F₂ is taken as no richer than at 1000 K and 1 bar, and all else is at 0 K. With the Fermi level less than 1.63 eV above the valence-band top its energy is below zero, so it would form until it had pushed the Fermi level back.", "Only the nearest neighbours are listed, so longer bonds may be left out. HSE06 often makes so wide a gap too narrow, by a few tenths of an eV or, in the widest, by over 2 eV, so levels may lie further from one edge or both than is given, and one just inside the true gap may be missed. The edges' error also passes into the formation energies of charged states, and of those with a shallow or localised carrier."]}, "run_times": {"this_property": ["Our DFT code, r²SCAN single point (11 atoms, 60 k-points): 12 s on 4 vCPUs (AMD EPYC).", "Our DFT code, HSE06 single point with band energies (11 atoms, 60 k-points, bands at 3 k-points): 76 s on 16 vCPUs (AMD EPYC).", "Our DFT code, r²SCAN single point with band energies (11 atoms, 128 k-points, bands at 4 k-points): 19 s on 4 vCPUs (AMD EPYC).", "Our DFT code, r²SCAN DFPT Γ-point phonons, permittivity and Born charges with their ground state (11 atoms, 100 k-points, further k-points of its own for the field's response): 63 s on 16 vCPUs (AMD EPYC).", "pydefect, finite-size charge corrections, 18 runs: 2 to 3 s each on 4 vCPUs, summing to 43 s.", "Our DFT code, r²SCAN single point, 3 runs (55 atoms, 1 k-point): from 19 s (charged cell) to 52 s on 4 vCPUs (Intel Xeon), summing to 2.0 min.", "Its runs, timed or not, include those on the perfect crystal, and any on an element, but not those behind its hull of competing phases."]}}